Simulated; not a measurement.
{"formula": "CaRh2As2", "space_group": "P4/nmm", "property": "electric field gradients and quadrupole couplings", "method": {"name": "r²SCAN", "program": "dft", "known_error": "In our tests on 74 crystals, 83 quadrupole couplings of various elements lay typically 10% from the measured ones, and within 25% four times in five, though small ones can be far off."}, "notes": ["The gradients are for atoms at rest. Vzz is the tensor's principal value of largest size. A coupling is the size of eQVzz/h, for the isotope's tabulated quadrupole moment Q (Stone, IAEA, INDC(NDS)-0833, 2021). A site's number counts its element's sites in the structure's order."], "caution": "Some of these results are doubtful; see the notes after them.", "structure": {"origin_choice": 2, "cell": {"a": 4.233, "c": 9.987}, "sites": [["Ca", "2c", 0.25, 0.25, 0.257], ["Rh", "2a", 0.75, 0.25, 0], ["Rh", "2c", 0.25, 0.25, 0.6227], ["As", "2b", 0.75, 0.25, 0.5], ["As", "2c", 0.25, 0.25, 0.8651]], "relaxed_in": "r²SCAN", "starting_structure": "a calculated one from the Alexandria database"}, "values": {"sites": {"Ca": {"Vzz_1e21_V_per_m2": 0.56, "asymmetry": 0.0, "isotope": "43Ca", "quadrupole_coupling_size_MHz": 0.549, "highest_NQR_line_MHz": 0.118}, "Rh1": {"Vzz_1e21_V_per_m2": -1.84, "asymmetry": 0.0}, "Rh2": {"Vzz_1e21_V_per_m2": -3.14, "asymmetry": 0.0}, "As1": {"Vzz_1e21_V_per_m2": -10.5, "asymmetry": 0.0, "Vzz_axis": "along c", "isotope": "75As", "quadrupole_coupling_size_MHz": 78.7, "highest_NQR_line_MHz": 39.4}, "As2": {"Vzz_1e21_V_per_m2": -5.05, "asymmetry": 0.0, "Vzz_axis": "along c (towards a neighbouring Rh)", "isotope": "75As", "quadrupole_coupling_size_MHz": 38.0, "highest_NQR_line_MHz": 19.0}}}, "ground_state": {"method": "r²SCAN", "program": "dft", "energy_above_hull_meV_per_atom": 41, "magnetic_order": "none"}, "notes_on_the_results": {"notes": ["By Löwdin's projections, As1's p orbital along the axis of Vzz holds 1.32 electrons, and the two across it 1.10 each on average; As2's p orbital along the axis of Vzz holds 1.22 electrons, and the two across it 1.20 each on average. These counts move charge from anions to cations, so they compare only between sites with like neighbours, and to about 0.03 electron. In our tests such counts followed large changes of a gradient, but not always those of about 10%.", "At Ca, Rh1 and Rh2, a coarser mesh of k-points may change the gradient by up to a quarter, or by 0.04 × 10²¹ V/m² where it is small."]}, "run_times": {"this_property": ["r²SCAN single point with electric field gradients (10 atoms, 2,250 k-points): 19 s on 16 vCPUs (AMD EPYC).", "r²SCAN single point with electric field gradients (10 atoms, 1,024 k-points): 31 s on 4 vCPUs (AMD EPYC).", "r²SCAN single point (10 atoms, 486 k-points): 28 s on 4 vCPUs (AMD EPYC).", "Together these used 9.0 vCPU-minutes."]}}